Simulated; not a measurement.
{"formula": "CaZrPt2As2", "space_group": "P6_3/mmc", "property": "orbital make-up of the electronic states", "method": {"name": "r²SCAN, with Löwdin's projections of the states", "program": "our DFT code", "known_error": "In our tests on 61 crystals, our DFT code and VASP agreed within 0.05 eV on a centre and 1 point on a share nine times in ten, but another choice of orbitals often changes a share by 10 to 60% of itself, and typically moves a centre by 0.1 eV, or by 0.3 for an early metal's d and 0.7 for a metal's p."}, "notes": ["Our DFT code projects the states on free atoms' orbitals, made orthogonal by Löwdin's method, and our own script averages over energy, so counts and shares are approximate.", "A shell's centre is the mean energy of the middle 80% of its filled states, over all its element's atoms, and its marks are the means around their 10% and 90% points. Its count includes its share of the bonds, so a formally empty shell has one too.", "Energies are from the Fermi level, and states are counted down to −12 eV, or −17 for Zr 4d, As 4s and As 4p. A shell may have gaps between its marks, so its centre is a mean and needn't be a level. Weight in a distant band can pull a mark far out, and the centre too.", "Densities of states are of both spins, and are converged to about 5%, except beside narrow peaks and in dips. Those at the Fermi level are averaged over about 0.1 eV, so beside a steep edge they take in its tail.", "The rest of the states lies in shells that aren't named, such as most elements' outer s, or in no orbital, as between the atoms. Most metals' empty p shells aren't projected on, so their neighbours' counts and shares take in part of that weight.", "The empty d shell of Ca is projected on for the shares, and not for the counts.", "The d shell of Ca is wide enough to take in part of the neighbours' states, so its weight at the Fermi level can be too high.", "These states are calculated without spin–orbit coupling, which would split Pt 5d."], "values": {"filled_shells": {"Zr 4d": {"electrons_per_atom": 2.8, "centre_eV": -2.96, "lower_mark_eV": -6.7, "upper_mark_eV": -0.5}, "Pt 5d": {"electrons_per_atom": 9.0, "centre_eV": -3.79, "lower_mark_eV": -5.6, "upper_mark_eV": -1.6}, "As 4s": {"electrons_per_atom": 1.7, "centre_eV": -11.57, "lower_mark_eV": -12.3, "upper_mark_eV": -5.9}, "As 4p": {"electrons_per_atom": 4.0, "centre_eV": -3.57, "lower_mark_eV": -6.2, "upper_mark_eV": -0.7}}, "states_at_the_fermi_level_per_eV_per_atom": 0.38, "mean_states_per_eV_per_atom_in_ranges_from_the_fermi_level": {"−1.5 to 0 eV": 0.58, "−0.3 to 0 eV": 0.45, "0 to 0.3 eV": 0.35, "0 to 1.5 eV": 0.23}, "shares_at_the_fermi_level_percent": {"Zr 4d": 30, "As 4p": 27, "Pt 5d": 23, "Ca 3d": 8, "As 4s": 1, "the rest": 11}, "states_at_the_fermi_level_per_eV_per_atom_of_its_element": {"Ca 3d": 0.19, "Zr 4d": 0.69, "Pt 5d": 0.27, "As 4s": 0.011, "As 4p": 0.3}}, "structure": {"cell": {"a": 4.208, "c": 15.458}, "sites": [["Ca", "2a", 0, 0, 0], ["Zr", "2b", 0, 0, 0.25], ["Pt", "4f", "1/3", "2/3", 0.1544], ["As", "4f", "1/3", "2/3", 0.6196]], "relaxed_in": "r²SCAN", "starting_structure": "a calculated one, made by putting other elements into a structure from the Materials Project or the Crystallography Open Database and relaxing it with the learned potential PET-OMat"}, "ground_state": {"method": "r²SCAN", "program": "our DFT code", "energy_above_hull_meV_per_atom": 35, "magnetic_order": "none"}, "notes_on_the_results": {"notes": ["Within 1.5 eV of the Fermi level the density of states, per eV and atom and averaged over about 0.1 eV, is highest (0.73) at −1.05 eV. Unaveraged, it is under 0.002, as in a gap or a very light band, from about +1.13 to +1.43 eV."]}, "run_times": {"this_property": ["Our DFT code, r²SCAN single point with density of states, 2 runs (12 atoms, 300 k-points, 1,620-point k-mesh for the density of states): 12 to 14 s each on 16 vCPUs (AMD EPYC).", "Of these, the runs added for the analysis of the shells (methods run: r²SCAN) used 3.2 vCPU-minutes.", "Of these, the runs added for the analysis of the Fermi level (methods run: r²SCAN) used 3.7 vCPU-minutes.", "A calculation may also rest on runs that weren't added for it."]}}